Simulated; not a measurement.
{"formula": "K2CdNpS4", "space_group": "P2/m", "property": "magnetic ground state among collinear orders", "method": {"name": "r²SCAN+rVV10", "program": "dft", "known_error": "On compounds of Ce, Yb and the actinides in our tests, it told rightly whether a magnet has a net moment or is an antiferromagnet in 29 of 41, and gave moments to 30 of 43 that have no magnetic order."}, "notes": ["The moments are spins alone, and a site's is that within a sphere whose radius is about 0.4 of its atom's shortest bond.", "A label such as S1 counts that element's sites, in the structure's order.", "The values with spin–orbit coupling rest on a further run, with no atom moved and the spins started along c. All the others leave it out. A small change in an actinide's spin doesn't show that the coupling matters little.", "A partly filled 5f shell has several states in r²SCAN, and a calculation can end in one that is up to 0.1 eV per atom above the lowest, with another gap and another ranking of the magnetic orders.", "The moments on neptunium are the spins alone, without the orbital moment, which opposes the spin and is usually as large or larger. The real moments on neptunium, and their order, may be quite different, or they may vanish.", "The fillings of the 5f orbitals in these states weren't compared, so some of the difference between them may not be a coupling of the spins.", "r²SCAN puts the filled 5f levels of neptunium too high and the empty ones too low, so the real gap may be much wider than r²SCAN's."], "caution": "Some of these results are doubtful; see the notes after them.", "values": {"magnetic_order": "antiferromagnetic", "kind_of_order_is_decided_in_this_method": true, "net_moment_μB_per_formula_unit": 0.0, "site_moments_μB": {"Np": [2.93, -2.93], "S1": [0.04, -0.04]}, "with_spin_orbit": {"sizes_of_spin_moments_μB": {"Np": 2.78}}, "without_it_on_the_same_k_points": {"sizes_of_spin_moments_μB": {"Np": 2.93}}, "list_of_orders": [{"order": "spins opposed in all of the Np–Np pairs at 4.03 Å, none at 6.79 Å and all at 7.72 Å", "energy_meV_per_magnetic_atom": -157}, {"order": "the ground state's order (spins opposed in all of the Np–Np pairs at 4.03 Å, none at 6.79 Å and none at 7.72 Å)", "energy_meV_per_magnetic_atom": -157}, {"order": "spins opposed in all of the Np–Np pairs at 4.03 Å, all at 6.79 Å and none at 7.72 Å", "energy_meV_per_magnetic_atom": -156}, {"order": "spins opposed in all of the Np–Np pairs at 4.03 Å, all at 6.79 Å and all at 7.72 Å", "energy_meV_per_magnetic_atom": -156}, {"order": "parallel spins", "energy_meV_per_magnetic_atom": 0}]}, "structure": {"cell": {"a": 6.836, "b": 4.042, "c": 7.67, "beta": 108.44}, "sites": [["K", "1a", 0, 0, 0], ["K", "1e", 0.5, 0.5, 0], ["Cd", "1f", 0, 0.5, 0.5], ["Np", "1g", 0.5, 0, 0.5], ["S", "2m", 0.2389, 0, 0.6984], ["S", "2n", 0.2739, 0.5, 0.2911]], "relaxed_in": "r²SCAN+rVV10", "starting_structure": "a calculated one from the Alexandria database"}, "ground_state": {"method": "r²SCAN+rVV10", "program": "dft", "energy_above_hull_meV_per_atom": 20}, "notes_on_the_results": {"notes": ["By their coarse meshes of k-points, the list's energies can be several meV off.", "Spins are opposed in all of the Np–Np pairs at 4.04 Å. The spins form alternating (010) layers, 4.0 Å apart.", "This is the lowest state found from nine collinear starts. The list's distances and energies, per Np, are from rougher runs with fewer k-points, on the structure relaxed from parallel spins. With the two compared states relaxed and with the full k-points, this state lies 162 meV per Np below parallel spins. The list leaves out further states, from −0.2 up."]}}